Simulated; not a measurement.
{"formula": "SrMn3(AsO4)3", "space_group": "Imma", "property": "magnetic ground state among collinear orders", "method": {"name": "r²SCAN+U (U = 1.7 eV on Mn)", "program": "dft", "known_error": "On oxides and halides with a U in our tests, it told rightly whether a magnet has a net moment or is an antiferromagnet in 158 of 184, missed measured ordered moments by 0.3 μB on average, and gave an order to 10 of 11 that really have none. Its competing phases and elements may have used any of our builds. Put on one zero, their energies agreed within 0.13 meV per atom in nine of ten, but about one magnetic run in fifty ended in another state."}, "notes": ["The moments are spins alone, and a site's is that within a sphere whose radius is about 0.4 of its atom's shortest bond.", "A label such as Mn1 counts that element's sites, in the structure's order.", "In our tests on oxides of divalent Mn or Ni, the gap in r²SCAN with a U was mostly too narrow, by up to 1.8 eV."], "caution": "Some of these results are doubtful; see the notes after them.", "values": {"magnetic_order": "antiferromagnetic", "kind_of_order_is_decided_in_this_method": true, "net_moment_μB_per_formula_unit": 0.0, "site_moments_μB": {"Mn1": [3.5, -3.5], "Mn2": [4.21, -4.21]}, "list_of_orders": [{"order": "the ground state's order (spins opposed in all of the Mn2–Mn2 pairs at 3.31 Å, none of the Mn1–Mn2 pairs at 3.67 Å and none of the Mn2–Mn2 pairs at 5.26 Å)", "energy_meV_per_magnetic_atom": -1.4}, {"order": "parallel spins", "energy_meV_per_magnetic_atom": 0}, {"order": "spins opposed in none of the Mn2–Mn2 pairs at 3.31 Å, 1/4 of the Mn1–Mn2 pairs at 3.67 Å and half of the Mn2–Mn2 pairs at 5.26 Å", "energy_meV_per_magnetic_atom": 4.1}]}, "structure": {"cell": {"a": 10.529, "b": 14.228, "c": 6.817}, "sites": [["Sr", "4e", 0, 0.25, 0.4169], ["Mn", "4a", 0, 0, 0], ["Mn", "8g", 0.25, 0.6338, 0.25], ["As", "4e", 0, 0.25, 0.9313], ["As", "8g", 0.25, 0.0735, 0.25], ["O", "8h", 0, 0.1546, 0.0756], ["O", "8i", 0.1223, 0.25, 0.7681], ["O", "16j", 0.1348, 0.0098, 0.8054], ["O", "16j", 0.1983, 0.1375, 0.4392]], "relaxed_in": "r²SCAN+U (U = 1.7 eV on Mn)", "starting_structure": "a guess, made by putting other elements into another crystal's structure, and relaxing or resizing it with learned potentials"}, "ground_state": {"method": "r²SCAN+U", "program": "dft", "energy_above_hull_meV_per_atom": 0}, "notes_on_the_results": {"notes": ["By their coarse meshes of k-points, the list's energies can be several meV off.", "Spins are opposed in all of the Mn2–Mn2 pairs at 3.31 Å and in none of the Mn1–Mn2 pairs at 3.67 Å. The spins form (010) layers 1.9 to 3.3 Å apart, three up and three down.", "This is the lowest state found from 19 collinear starts. The list's distances and energies, per Mn, are from rougher runs with fewer k-points, on the structure relaxed from parallel spins. With the full k-points, and relaxed only where that promised a gain, this state lies 1.4 meV per Mn below parallel spins. Relaxing this order promised next to no gain, so its structure is the one to which the parallel start relaxed. The list leaves out further states, from +5.3 up.", "The electrons with a U may settle in several states, and this is the lowest that a search found in this cell."]}}